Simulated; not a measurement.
{"formula": "TlAgNpBr6", "space_group": "P-31c", "property": "relaxed structure and formation energy", "method": {"name": "r²SCAN+U (U = 1 eV on Np)", "program": "dft", "known_error": "On 18 oxides and halides of Np and Pu in our tests, each left out of the fit of its elements' energies, it missed measured formation enthalpies by 0.04 eV per atom on average, but, partly against estimated enthalpies, it put some halides 0.05 to 0.27 too low."}, "notes": ["A learned potential took the relaxation's first steps, and DFT finished it. No distortion of lower symmetry was looked for, except any that an order of spins or orbitals brings, so the crystal may be unstable against one.", "The values with spin–orbit coupling rest on a further run, with no atom moved and the spins started along c. All the others leave it out.", "The hull is built from a list of measured and predicted phases of these elements, in the same method. Most of those were relaxed by a learned potential and then loosely by DFT, which in a few left the potential's cell as it was.", "The energies of the metals with a U, and of O₂, F₂ and Cl₂, each have a shift that is fitted to measured formation enthalpies.", "In our tests on halides, partly against estimated enthalpies, the method favoured trivalent Np too much, by up to 0.25 eV per atom, which bears on the energy above the hull.", "The formation energy is relative to hcp Tl, fcc Ag, Np's fitted energy and solid Br₂.", "Our list of phases has no other structure of this formula, so none was compared.", "The moments on neptunium are the spins alone, without the orbital moment, which opposes the spin and is usually as large or larger. The real moments on neptunium, and their order, may be quite different, or they may vanish.", "Neptunium has no stable isotope, so this crystal is radioactive.", "The formation energy isn't corrected for spin–orbit coupling.", "In our tests on NpO₂ and PuO₂, the gap in r²SCAN+U was 0.9 to 1.4 eV too narrow (against the measured gaps in McCleskey et al., J. Appl. Phys. 113, 013515, 2013).", "r²SCAN+U can choose the wrong magnetic order, or give one to a crystal that really has none."], "caution": "Some of these results are doubtful; see the notes after them.", "structure": {"cell": {"a": 7.226, "c": 14.606}, "sites": [["Tl", "2b", 0, 0, 0], ["Ag", "2c", "1/3", "2/3", 0.25], ["Np", "2d", "2/3", "1/3", 0.25], ["Br", "12i", 0.0106, 0.3653, 0.6386]], "relaxed_in": "r²SCAN+U (U = 1 eV on Np)", "before_relaxation": {"source": "a calculated one from the Alexandria database", "space_group": "P-31c", "cell": {"a": 7.294, "c": 14.689}, "sites": [["Tl", "2b", 0, 0, 0], ["Ag", "2c", "1/3", "2/3", 0.25], ["Np", "2d", "2/3", "1/3", 0.25], ["Br", "12i", 0.0128, 0.3679, 0.6389]]}}, "values": {"formation_energy_eV_per_atom": -1.234, "energy_above_hull_meV_per_atom": 15, "band_gap_eV": 1.19, "gap_is_direct": true, "least_direct_gap_eV": 1.19, "density_g_per_cm3": 5.17, "volume_Å3_per_atom": 36.69, "magnetic_order": "ferromagnetic", "kind_of_order_is_decided_in_this_method": false, "net_moment_μB_per_formula_unit": 3.0, "band_gap_with_spin_orbit_eV": 1.14, "dimensions_of_bonding": 3, "is_polar": false, "nearest_neighbours_Å": {"Np–Br": 2.78, "Ag–Br": 2.88, "Tl–Br": 3.3}, "neighbours": {"Tl": "6 Br at 3.30 Å [TlBr₆ octahedron, angles 86 to 94°]", "Ag": "6 Br at 2.88 Å [AgBr₆ octahedron, angles 83 to 95°]", "Np": "6 Br at 2.78 Å [NpBr₆ octahedron, angles 87 to 95°]", "Br": "1 Np at 2.78 Å, 1 Ag at 2.88 Å and 1 Tl at 3.30 Å"}, "lowest_mixture_of_other_formulas": [{"formula": "Ag2NpBr6", "space_group": "R-3", "share_of_atoms": 0.5, "formation_energy_eV_per_atom": -1.106, "structure_is_from": "Alexandria"}, {"formula": "Tl2NpBr6", "space_group": "P2_1/c", "share_of_atoms": 0.5, "formation_energy_eV_per_atom": -1.392, "structure_is_from": "Alexandria"}], "energy_above_that_mixture_meV_per_atom": 15}, "notes_on_the_results": {"notes": ["Through its 6 Br, Tl shares corners with 6 Ag and 6 Np. Through its 6 Br, Ag shares edges with 3 Np, and corners with 6 Tl. Through its 6 Br, Np shares edges with 3 Ag, and corners with 6 Tl.", "The magnetic order is undecided, since the lowest states are too close to rank with confidence. The spins lie 7.2 Å or more apart and hardly couple, so they would be paramagnetic at all but the lowest temperatures.", "Occupations of the f shells' natural orbitals, out of 1 for each spin, with U = 1 eV on Np: Np, majority 1.00 × 3, 0.17 × 3, 0.00 and minority 0.09 × 3, 0.03 × 2, 0.02, 0.00. These 5f orbitals are found without spin–orbit coupling, which would mix them, so the real states are combinations of them.", "The electrons with a U may settle in several states, and this is the lowest that a search found in this cell.", "The band gap is direct, at a point near k = (0.33, 0.33, 0.44). Both edges of the gap belong to the majority spin. Here k is in the reciprocal axes of the conventional cell."]}, "run_times": {"relaxation_and_ground_state": ["The learned potential PET-OMat, first guess at the structure, which DFT may not use (18 atoms): 8 s on 4 vCPUs (AMD EPYC).", "r²SCAN+U single point, 6 runs (18 atoms, spin-polarised): from 25 s (12 k-points, light settings) to 1.7 min (32 k-points) on 4 vCPUs (Intel Xeon), summing to 5.5 min.", "r²SCAN+U single point, 4 runs (36 atoms, 16 k-points, spin-polarised, light settings): 22 to 72 s each on 16 vCPUs, summing to 3.0 min.", "r²SCAN+U search for the lowest filling of the orbitals, 2 runs (18 atoms, 4 k-points, spin-polarised, light settings): 18 to 33 s each on 4 vCPUs (Intel Xeon).", "r²SCAN+U relaxation, 3 runs (18 atoms, spin-polarised): from 79 s (75 k-points, 2 steps) to 2.7 min (32 k-points, 8 steps) on 16 vCPUs (Intel Xeon), summing to 5.9 min.", "r²SCAN+U single point with band energies, 3 runs (18 atoms, spin-polarised): from 26 s (12 k-points, bands at 13 k-points) to 53 s (75 k-points, bands at 29 k-points) on 16 vCPUs, summing to 2.1 min.", "r²SCAN+U+SOC single point with band energies (18 atoms, 12 k-points, bands at 13 k-points): 4.1 min on 16 vCPUs (Intel Xeon).", "Together these used 4.5 vCPU-hours."]}}